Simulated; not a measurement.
{"property": "XPS core-level shifts at a defect", "host": "bixbyite Y₂O₃", "formula": "Y2O3", "space_group": "Ia-3", "defect": "Al on a site of Y next to F on a site of O", "symbol": "Al_Y–F_O(+1)", "charge": 1, "series": ["Core-level shifts of Al in bixbyite Y₂O₃", "Core-level shifts of F in bixbyite Y₂O₃", "Core-level shifts of the host's atoms around a guest on a site of Y next to F on a site of O in bixbyite Y₂O₃"], "method": "Every value is calculated by DFT, and not measured, in the plane-wave PAW program VASP 6.6.1. The cell has 160 sites, on a lattice from r²SCAN in our DFT code, with one mean-value k-point, a cutoff of 410 eV and the PAW files Al_GW, F, O and Y_sv. The start is the lowest state of this charge in an earlier search of many sites, shapes and spins, in r²SCAN and HSE06. Its relaxation is in the meta-GGA r²SCAN, as a closed shell. That state's bonds, charges and core levels are used to choose at most three atoms, within 5.5 Å of the defect. On that structure, r²SCAN, the screened hybrid HSE06 and the GGA PBEsol give each one's binding energy as the difference of two total energies (ΔSCF), without and with a whole core hole. Its electron leaves the cell, the valence electrons relax, and the atoms and the other core electrons are held. The hole has no spin, and there is no spin–orbit coupling. Such an energy holds a constant of the PAW file, so only its shift is given, from a reference in the same supercell. Our own code aligns each cell with the perfect one by its far atoms' core levels, and takes out the potential of a charged defect's images, as Kumagai and Oba's point charges (Phys. Rev. B 89, 195205) in the crystal's calculated static permittivity. Bader charges are from critic2, with the smooth valence density summed in the whole density's basins, so they can differ from all-electron ones. The warm-ups start from neutral atoms' density, which in a charged cell draws a harmless warning from VASP's mixer (BRMIX).", "definitions": "A positive shift is to a higher binding energy. It's that between two peaks of one sample, with one Fermi level, in the limit of few defects. A defect that moves the Fermi level also moves all the peaks together, which isn't counted. A charged defect's own potential is counted, with no screening by free carriers or by a nearby defect of the other sign. The initial-state part is from the Kohn–Sham core level in the ground state, and the screening part is the rest, which is negative where the electrons screen the hole better than at the reference. The final state is the one that an SCF with a closed shell reached, and there are no satellites, widths or intensities. Few atoms lie beside a dilute defect, so a shift doesn't show that its peak could be seen. A small v is a vacancy.", "lab_check": "This method missed its lab check, whose mark was a mean miss of 25%. On 36 shifts of a host's atom with one or two known bonds changed, r²SCAN's mean miss was 0.63 eV, or 56% of the measured shifts' mean size (59% in HSE06 and 52% in PBEsol). Of the 34 that were measured at 0.3 eV or more, it gave 33 the right sign and 1 almost no shift, but it gave the smaller shift of Si–H in silicon the wrong sign. All are lines of O, C, Si, Ge or As, so no metal's line was checked, and none was measured at a lone defect in a bulk crystal. They are of the same bond at a surface, at an interface or in a film, where its strain, screening and charge differ. Our shift was too large in 13 of the 14 where our defect was charged (mostly O–H), and too small in 15 of the 22 where it was neutral. On 6 shifts between two forms of a guest, mostly in heavily doped or implanted samples, r²SCAN's mean miss was 2.55 eV (89%), with every sign right. Most of that miss is from two shifts in SiO₂ between forms of opposite charge, which it made about 2.5 times too large.", "known_error": "In our tests in r²SCAN, a cell about twice as large moved 35 shifts at 16 charged defects by a mean 0.02 eV (1.5% of their mean size) and at most 0.08, and 12 shifts at 6 neutral ones by a mean 0.04 eV (6%) and at most 0.15, at a deep defect in silicon. A cutoff of 600 eV with harder PAW files for the light elements moved 20 shifts by a mean 0.01 eV (0.7%). Like atoms' core levels in the perfect cells differ by up to 0.04 eV, and mostly by under 0.01, so a shift of under 0.1 eV means little. Searching 61 defects again, with three times the random moves, found a lower state at 7 of their 183 stable charges (4%).", "notes": ["In our tests on a few gas molecules, the frozen core of this PAW file for Al put two Al 2p shifts a mean 0.15 eV (12%) off all-electron ΔSCF's in PySCF."], "lines": [{"line": "Al 2p", "atom": "Al1", "which": "the defect's own Al", "neighbours_in_r²SCAN": "4 O at 1.82 to 1.88 Å", "Bader_charge_in_r²SCAN_e": 2.48, "against": "the line of Al_Y(0) in the same crystal", "shift_eV": {"r²SCAN": 0.18, "HSE06": 0.19, "PBEsol": 0.18}, "agreement_between_methods": "The three methods agree on the sign. They span 0.01 eV, or 5% of their mean size.", "parts_in_r²SCAN_eV": {"initial_state": 0.16, "screening": 0.02}, "alignment_and_images_included_in_r²SCAN_eV": 0.22, "reference_sites_in_r²SCAN": [{"neighbours": "4 O at 1.85 to 1.89 Å", "Bader_charge_e": 2.48}]}, {"line": "F 1s", "atom": "F2", "which": "the defect's own F", "neighbours_in_r²SCAN": "3 Y at 2.25 to 2.31 Å, 3 O at 2.77 to 2.86 Å and 1 Al at 2.91 Å", "Bader_charge_in_r²SCAN_e": -0.85, "against": "the line of F_O(+1) in the same crystal", "shift_eV": {"r²SCAN": -0.49, "HSE06": -0.5, "PBEsol": -0.45}, "agreement_between_methods": "The three methods agree on the sign. They span 0.05 eV, or 10% of their mean size.", "parts_in_r²SCAN_eV": {"initial_state": -0.5, "screening": 0.01}, "alignment_and_images_included_in_r²SCAN_eV": -0.03, "reference_sites_in_r²SCAN": [{"neighbours": "4 Y at 2.35 to 2.48 Å and 5 O at 2.87 to 3.02 Å", "Bader_charge_e": -0.86}]}, {"line": "Y 3d", "atom": "Y9", "which": "the Y whose bonds the defect changes most, or one of several such, which is on or near a site of its own, 2.3 Å from the nearest part of the defect", "neighbours_in_r²SCAN": "5 O at 2.21 to 2.41 Å and 1 F at 2.31 Å", "Bader_charge_in_r²SCAN_e": 2.22, "against": "the line of Y on the same kind of site in the perfect crystal", "shift_eV": {"r²SCAN": 0.68, "HSE06": 0.72, "PBEsol": 0.65}, "shift_from_the_mean_line_of_all_its_sites_eV": {"r²SCAN": 0.76, "HSE06": 0.8, "PBEsol": 0.72}, "agreement_between_methods": "The three methods agree on the sign. They span 0.07 eV, or 10% of their mean size.", "parts_in_r²SCAN_eV": {"initial_state": 0.67, "screening": 0.01}, "alignment_and_images_included_in_r²SCAN_eV": 0.2, "reference_sites_in_r²SCAN": [{"is_this_atom's": true, "share": 0.25, "neighbours": "6 O at 2.28 Å", "Bader_charge_e": 2.21, "shift_from_the_mean_eV": 0.08}, {"share": 0.75, "neighbours": "6 O at 2.25 to 2.33 Å", "Bader_charge_e": 2.2, "shift_from_the_mean_eV": -0.03}]}], "structure_in_r²SCAN": {"shape": "One Al lies on a 6-fold site of Y, with 4 O at 1.82 to 1.88 Å. One F lies 0.39 Å from a 4-fold site of O, with 3 Y at 2.25 to 2.31 Å, 3 O at 2.77 to 2.86 Å and 1 Al at 2.91 Å. Those two atoms are 2.91 Å apart. The site of Y that holds Al is of kind 2 of 2, which has 6 O at 2.25 to 2.33 Å in the perfect crystal.", "largest_force_eV_per_Å": 0.03, "triplet_above_the_closed_shell_at_this_structure_and_k_point_eV": 4.76, "nearest_and_most_shifted_atoms": {"columns": "atom, x, y and z (Å from the defect's middle), Bader charge (e), and initial-state shift (eV; Al 2p, F 1s, O 1s and Y 3d) from its own site in the perfect crystal, or for one of the defect's own atoms from its reference", "rows": ["Al1 0.865 -0.887 0.760 +2.48 +0.16", "F2 -0.865 0.887 -0.760 -0.85 -0.50", "O3 2.059 -1.818 1.776 -1.57 +0.43", "O4 1.993 0.117 -0.315 -1.56 +0.47", "O5 -0.021 0.306 1.907 -1.57 +0.41", "O6 -0.029 -1.932 -0.526 -1.57 +0.41", "Y7 -1.735 1.807 1.105 +2.21 +0.54", "Y8 0.993 1.462 -1.964 +2.22 +0.49", "Y9 -1.705 -0.913 -1.933 +2.22 +0.67", "O10 -0.785 -2.532 2.191 -1.44 -0.25", "O11 -0.314 0.164 -3.374 -1.47 +0.30", "O12 -2.751 2.940 -0.511 -1.45 +0.26", "O13 -0.209 3.054 -2.951 -1.46 +0.24", "O14 -3.173 0.491 -2.921 -1.46 +0.27", "Y15 0.908 -3.178 3.399 +2.20 +0.02", "O16 -3.059 0.190 1.897 -1.47 +0.29", "Y17 0.965 -3.808 -1.865 +2.20 +0.54", "Y18 0.962 2.098 3.347 +2.20 +0.54"]}, "references": {"Al_Y(0)": "One Al lies on a 6-fold site of Y, with 4 O at 1.85 to 1.89 Å. The site of Y that holds Al is of kind 2 of 2, which has 6 O at 2.25 to 2.33 Å in the perfect crystal.", "F_O(+1)": "One F lies on a 4-fold site of O, with 4 Y at 2.35 to 2.48 Å and 5 O at 2.87 to 3.02 Å."}, "primitive_cell_Å": ["5.3045 5.3045 5.3045", "5.3045 -5.3045 -5.3045", "-5.3045 5.3045 -5.3045"], "supercell_matrix": [[-1, 1, 0], [0, -1, 1], [1, 2, 1]], "nearest_image_Å": 15}, "run_times": ["r²SCAN relaxation in VASP, with core levels and a triplet's single point, 3 runs (160 atoms): 1,263 to 1,728 s each on 16 vCPUs (AMD EPYC, Intel Xeon).", "r²SCAN relaxation of the perfect cell in VASP, with core levels and Bader charges (160 atoms): 566 s on 16 vCPUs (AMD EPYC).", "r²SCAN single point in VASP, and its Bader charges in critic2, 4 runs (160 atoms): 420 to 779 s each on 16 vCPUs (AMD EPYC, Intel Xeon).", "r²SCAN single points without a core hole and with each, in VASP, from a semilocal warm-up, 5 runs (160 atoms): 532 to 3,636 s each on 16 vCPUs (AMD EPYC).", "HSE06 single point without a core hole, in VASP, from a semilocal warm-up, 4 runs (160 atoms): 3,131 to 4,765 s each on 16 vCPUs (AMD EPYC).", "HSE06 single point with a core hole, in VASP, from a semilocal warm-up, 8 runs (160 atoms): 2,608 to 4,435 s each on 16 vCPUs (AMD EPYC, Intel Xeon).", "PBEsol single points without a core hole and with each, in VASP, from a semilocal warm-up, 5 runs (160 atoms): 437 to 1,552 s each on 16 vCPUs (AMD EPYC, Intel Xeon).", "PBEsol single point without a core hole, in VASP, from a semilocal warm-up (160 atoms): 256 s on 16 vCPUs (AMD EPYC)."]}